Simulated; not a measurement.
{"formula": "BaZr2F10", "space_group": "C2/c", "property": "infrared spectrum", "method": {"name": "r²SCAN, from the harmonic vibrations at Γ and the Born charges", "program": "dft", "known_error": "In our tests of r²SCAN on 200 measured infrared and Raman lines of 41 crystals, half of the frequencies were within 1.6% and nine in ten within 7%, soft ones worst, but no intensity was compared with a measurement."}, "notes": ["By symmetry, the optical modes are 18Ag + 21Bg, seen in Raman spectra alone; and 17Au + 19Bu, seen in infrared spectra alone.", "Only a few kinds of bond are examined in naming a mode's motion, so it may also stretch others.", "The lines are at their harmonic, transverse frequencies. Stability away from Γ wasn't calculated. Intensities are areas, averaged over directions and for a mole of the formula as it's written. A relative one has the largest as 100, and is null where symmetry forbids the line. Brackets give the direction of the field that is absorbed. Only the main shares of the kinetic energy are given.", "The remaining notes are on the crystal's structure and ground state.", "The gap of a halide in r²SCAN is typically 25 to 35% too narrow, by our tests."], "caution": "Some of these results are doubtful; see the notes after them.", "values": {"infrared_active_lines": 36, "strongest_line_cm-1": 530, "its_intensity_km_per_mol": 660, "total_intensity_km_per_mol": 4388, "highest_polar_longitudinal_frequency_cm-1": 638, "lines": [{"frequency_cm-1": 34, "symmetry": "Bg", "relative_intensity": null, "raman_active": true, "kinetic_energy": "F 83%, Zr 16%"}, {"frequency_cm-1": 68, "symmetry": "Ag", "relative_intensity": null, "raman_active": true, "kinetic_energy": "Ba 71%, F 20%"}, {"frequency_cm-1": 70, "symmetry": "Bu (⊥ b)", "relative_intensity": 3, "raman_active": false, "kinetic_energy": "F 68%, Zr 20%"}, {"frequency_cm-1": 72, "symmetry": "Bg", "relative_intensity": null, "raman_active": true, "kinetic_energy": "Ba 61%, F 25%"}, {"frequency_cm-1": 74, "symmetry": "Bu (⊥ b)", "relative_intensity": 7, "raman_active": false, "kinetic_energy": "F 52%, Ba 42%"}, {"frequency_cm-1": 81, "symmetry": "Bg", "relative_intensity": null, "raman_active": true, "kinetic_energy": "Ba 59%, F 40%"}, {"frequency_cm-1": 85, "symmetry": "Bg", "relative_intensity": null, "raman_active": true, "kinetic_energy": "F 47%, Ba 36%, Zr 16%"}, {"frequency_cm-1": 85, "symmetry": "Bu (⊥ b)", "relative_intensity": 1, "raman_active": false, "kinetic_energy": "F 93%"}, {"frequency_cm-1": 87, "symmetry": "Ag", "relative_intensity": null, "raman_active": true, "kinetic_energy": "F 89%"}, {"frequency_cm-1": 92, "symmetry": "Au (∥ b)", "relative_intensity": 6, "raman_active": false, "kinetic_energy": "F 81%, Ba 18%"}, {"frequency_cm-1": 94, "symmetry": "Bg", "relative_intensity": null, "raman_active": true, "kinetic_energy": "F 73%"}, {"frequency_cm-1": 98, "symmetry": "Bu (⊥ b)", "relative_intensity": 10, "raman_active": false, "kinetic_energy": "F 43%, Ba 34%, Zr 23%"}, {"frequency_cm-1": 100, "symmetry": "Au (∥ b)", "relative_intensity": 4, "raman_active": false, "kinetic_energy": "F 57%, Ba 27%, Zr 16%"}, {"frequency_cm-1": 102, "symmetry": "Ag", "relative_intensity": null, "raman_active": true, "kinetic_energy": "F 85%"}, {"frequency_cm-1": 110, "symmetry": "Au (∥ b)", "relative_intensity": 2, "raman_active": false, "kinetic_energy": "F 71%, Zr 17%"}, {"frequency_cm-1": 115, "symmetry": "Bu (⊥ b)", "relative_intensity": 5, "raman_active": false, "kinetic_energy": "Ba 44%, F 42%"}, {"frequency_cm-1": 118, "symmetry": "Ag", "relative_intensity": null, "raman_active": true, "kinetic_energy": "F 64%, Ba 20%, Zr 17%"}, {"frequency_cm-1": 119, "symmetry": "Bg", "relative_intensity": null, "raman_active": true, "kinetic_energy": "F 67%, Zr 25%"}, {"frequency_cm-1": 129, "symmetry": "Au (∥ b)", "relative_intensity": 0, "raman_active": false, "kinetic_energy": "F 87%"}, {"frequency_cm-1": 133, "symmetry": "Bu (⊥ b)", "relative_intensity": 1, "raman_active": false, "kinetic_energy": "F 84%"}, {"frequency_cm-1": 138, "symmetry": "Ag", "relative_intensity": null, "raman_active": true, "kinetic_energy": "F 96%"}, {"frequency_cm-1": 141, "symmetry": "Au (∥ b)", "relative_intensity": 13, "raman_active": false, "kinetic_energy": "F 65%, Zr 22%"}, {"frequency_cm-1": 144, "symmetry": "Bg", "relative_intensity": null, "raman_active": true, "kinetic_energy": "F 84%"}, {"frequency_cm-1": 152, "symmetry": "Bu (⊥ b)", "relative_intensity": 8, "raman_active": false, "kinetic_energy": "F 88%"}, {"frequency_cm-1": 154, "symmetry": "Bg", "relative_intensity": null, "raman_active": true, "kinetic_energy": "F 84%"}, {"frequency_cm-1": 165, "symmetry": "Ag", "relative_intensity": null, "raman_active": true, "kinetic_energy": "F 84%"}, {"frequency_cm-1": 168, "symmetry": "Bg", "relative_intensity": null, "raman_active": true, "kinetic_energy": "F 64%, Zr 36%"}, {"frequency_cm-1": 173, "symmetry": "Ag", "relative_intensity": null, "raman_active": true, "kinetic_energy": "F 70%, Zr 30%"}, {"frequency_cm-1": 179, "symmetry": "Au (∥ b)", "relative_intensity": 0, "raman_active": false, "kinetic_energy": "F 74%, Zr 26%"}, {"frequency_cm-1": 186, "symmetry": "Bu (⊥ b)", "relative_intensity": 21, "raman_active": false, "kinetic_energy": "F 88%"}, {"frequency_cm-1": 201, "symmetry": "Au (∥ b)", "relative_intensity": 2, "raman_active": false, "kinetic_energy": "F 94%"}, {"frequency_cm-1": 202, "symmetry": "Bg", "relative_intensity": null, "raman_active": true, "kinetic_energy": "F 74%, Zr 25%"}, {"frequency_cm-1": 203, "symmetry": "Bu (⊥ b)", "relative_intensity": 15, "raman_active": false, "kinetic_energy": "F 85%"}, {"frequency_cm-1": 204, "symmetry": "Ag", "relative_intensity": null, "raman_active": true, "kinetic_energy": "F 70%, Zr 27%"}, {"frequency_cm-1": 210, "symmetry": "Bg", "relative_intensity": null, "raman_active": true, "kinetic_energy": "F 81%, Zr 16%"}, {"frequency_cm-1": 213, "symmetry": "Au (∥ b)", "relative_intensity": 0, "raman_active": false, "kinetic_energy": "F 80%, Zr 20%"}, {"frequency_cm-1": 219, "symmetry": "Bg", "relative_intensity": null, "raman_active": true, "kinetic_energy": "F 83%, Zr 16%"}, {"frequency_cm-1": 240, "symmetry": "Bu (⊥ b)", "relative_intensity": 20, "raman_active": false, "kinetic_energy": "F 77%, Zr 21%"}, {"frequency_cm-1": 253, "symmetry": "Bu (⊥ b)", "relative_intensity": 8, "raman_active": false, "kinetic_energy": "F 89%"}, {"frequency_cm-1": 255, "symmetry": "Au (∥ b)", "relative_intensity": 0, "raman_active": false, "kinetic_energy": "F 82%, Zr 18%"}, {"frequency_cm-1": 256, "symmetry": "Ag", "relative_intensity": null, "raman_active": true, "kinetic_energy": "F 59%, Zr 41%"}, {"frequency_cm-1": 260, "symmetry": "Ag", "relative_intensity": null, "raman_active": true, "kinetic_energy": "F 82%, Zr 18%"}, {"frequency_cm-1": 273, "symmetry": "Bg", "relative_intensity": null, "raman_active": true, "kinetic_energy": "F 65%, Zr 35%"}, {"frequency_cm-1": 305, "symmetry": "Au (∥ b)", "relative_intensity": 24, "raman_active": false, "kinetic_energy": "F 86%"}, {"frequency_cm-1": 306, "symmetry": "Ag", "relative_intensity": null, "raman_active": true, "kinetic_energy": "F 78%, Zr 22%"}, {"frequency_cm-1": 309, "symmetry": "Bg", "relative_intensity": null, "raman_active": true, "kinetic_energy": "F 91%"}, {"frequency_cm-1": 318, "symmetry": "Bu (⊥ b)", "relative_intensity": 3, "raman_active": false, "kinetic_energy": "F 93%"}, {"frequency_cm-1": 327, "symmetry": "Ag", "relative_intensity": null, "raman_active": true, "kinetic_energy": "F 90%"}, {"frequency_cm-1": 332, "symmetry": "Bu (⊥ b)", "relative_intensity": 42, "raman_active": false, "kinetic_energy": "F 85%, Zr 15%", "motion": "stretches Zr–F"}, {"frequency_cm-1": 340, "symmetry": "Au (∥ b)", "relative_intensity": 3, "raman_active": false, "kinetic_energy": "F 78%, Zr 22%"}, {"frequency_cm-1": 343, "symmetry": "Ag", "relative_intensity": null, "raman_active": true, "kinetic_energy": "F 78%, Zr 22%"}, {"frequency_cm-1": 349, "symmetry": "Au (∥ b)", "relative_intensity": 20, "raman_active": false, "kinetic_energy": "F 84%, Zr 16%"}, {"frequency_cm-1": 364, "symmetry": "Bu (⊥ b)", "relative_intensity": 9, "raman_active": false, "kinetic_energy": "F 96%", "motion": "stretches Zr–F"}, {"frequency_cm-1": 383, "symmetry": "Bg", "relative_intensity": null, "raman_active": true, "kinetic_energy": "F 99%", "motion": "stretches Zr–F"}, {"frequency_cm-1": 385, "symmetry": "Au (∥ b)", "relative_intensity": 0, "raman_active": false, "kinetic_energy": "F 93%", "motion": "stretches Zr–F"}, {"frequency_cm-1": 421, "symmetry": "Ag", "relative_intensity": null, "raman_active": true, "kinetic_energy": "F 100%", "motion": "stretches Zr–F"}, {"frequency_cm-1": 422, "symmetry": "Bg", "relative_intensity": null, "raman_active": true, "kinetic_energy": "F 97%", "motion": "stretches Zr–F"}, {"frequency_cm-1": 434, "symmetry": "Au (∥ b)", "relative_intensity": 88, "raman_active": false, "kinetic_energy": "F 81%, Zr 18%", "motion": "stretches Zr–F"}, {"frequency_cm-1": 441, "symmetry": "Bu (⊥ b)", "relative_intensity": 98, "raman_active": false, "kinetic_energy": "F 90%", "motion": "stretches Zr–F"}, {"frequency_cm-1": 455, "symmetry": "Bu (⊥ b)", "relative_intensity": 73, "raman_active": false, "kinetic_energy": "F 85%", "motion": "stretches Zr–F"}, {"frequency_cm-1": 455, "symmetry": "Ag", "relative_intensity": null, "raman_active": true, "kinetic_energy": "F 88%", "motion": "stretches Zr–F"}, {"frequency_cm-1": 458, "symmetry": "Bg", "relative_intensity": null, "raman_active": true, "kinetic_energy": "F 90%", "motion": "stretches Zr–F"}, {"frequency_cm-1": 469, "symmetry": "Ag", "relative_intensity": null, "raman_active": true, "kinetic_energy": "F 86%", "motion": "stretches Zr–F"}, {"frequency_cm-1": 474, "symmetry": "Bg", "relative_intensity": null, "raman_active": true, "kinetic_energy": "F 93%", "motion": "stretches Zr–F"}, {"frequency_cm-1": 482, "symmetry": "Bu (⊥ b)", "relative_intensity": 32, "raman_active": false, "kinetic_energy": "F 87%", "motion": "stretches Zr–F"}, {"frequency_cm-1": 493, "symmetry": "Bg", "relative_intensity": null, "raman_active": true, "kinetic_energy": "F 87%", "motion": "stretches Zr–F"}, {"frequency_cm-1": 496, "symmetry": "Au (∥ b)", "relative_intensity": 0, "raman_active": false, "kinetic_energy": "F 81%, Zr 19%", "motion": "stretches Zr–F"}, {"frequency_cm-1": 530, "symmetry": "Bu (⊥ b)", "relative_intensity": 100, "raman_active": false, "kinetic_energy": "F 82%, Zr 18%", "motion": "stretches Zr–F"}, {"frequency_cm-1": 534, "symmetry": "Bg", "relative_intensity": null, "raman_active": true, "kinetic_energy": "F 80%, Zr 20%", "motion": "stretches Zr–F"}, {"frequency_cm-1": 539, "symmetry": "Ag", "relative_intensity": null, "raman_active": true, "kinetic_energy": "F 76%, Zr 24%", "motion": "stretches Zr–F"}, {"frequency_cm-1": 547, "symmetry": "Au (∥ b)", "relative_intensity": 36, "raman_active": false, "kinetic_energy": "F 86%", "motion": "stretches Zr–F"}, {"frequency_cm-1": 596, "symmetry": "Au (∥ b)", "relative_intensity": 4, "raman_active": false, "kinetic_energy": "F 82%, Zr 18%", "motion": "stretches Zr–F"}, {"frequency_cm-1": 605, "symmetry": "Bu (⊥ b)", "relative_intensity": 2, "raman_active": false, "kinetic_energy": "F 99%", "motion": "stretches Zr–F"}, {"frequency_cm-1": 607, "symmetry": "Ag", "relative_intensity": null, "raman_active": true, "kinetic_energy": "F 85%", "motion": "stretches Zr–F"}, {"frequency_cm-1": 609, "symmetry": "Bg", "relative_intensity": null, "raman_active": true, "kinetic_energy": "F 93%", "motion": "stretches Zr–F"}]}, "structure": {"cell": {"a": 6.074, "b": 15.644, "c": 8.779, "beta": 106.65}, "sites": [["Ba", "4e", 0, 0.0699, 0.25], ["Zr", "8f", 0.1874, 0.3447, 0.0972], ["F", "4e", 0, 0.2988, 0.25], ["F", "4e", 0, 0.7987, 0.25], ["F", "8f", 0.1121, 0.3602, 0.5636], ["F", "8f", 0.1487, 0.2068, 0.0701], ["F", "8f", 0.194, 0.0552, 1.0001], ["F", "8f", 0.2412, 0.4328, 0.2663]], "relaxed_in": "r²SCAN", "starting_structure": "a measured one from the Crystallography Open Database"}, "ground_state": {"method": "r²SCAN", "program": "dft", "energy_above_hull_meV_per_atom": 14, "magnetic_order": "none"}, "notes_on_the_results": {"notes": ["The second strongest line, at 441 cm⁻¹, is 98% as strong as the strongest, so a small error could make them change places.", "The Born charges, as means over directions and each element's atoms, are 2.78 for Ba, 4.58 for Zr and −1.19 for F. A line's dipole needn't follow from the mean Born charges, since their principal values run from −2.51 to −0.59 for F."]}, "run_times": {"this_property": ["r²SCAN DFPT Γ-point phonons, permittivity and Born charges with their ground state (26 atoms, 24 k-points, further k-points of its own for the field's response): 78 s on 16 vCPUs (AMD EPYC)."]}}